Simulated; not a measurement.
{"formula": "Rb6KO4", "space_group": "P6_3mc", "property": "band gap", "method": {"name": "HSE06, without phonons or spin–orbit coupling", "program": "dft", "known_error": "We have no test on such magnets, and in our tests on 44 magnetic insulators of 3d metals HSE06 missed the measured gap by 0.7 eV on average."}, "notes": ["The least direct gap is taken within one spin.", "HSE06's band edges were sought on its k-mesh, at points where the ground state's bands lie at or near their edges, and where its own levels pointed to a narrower gap. So a place that symmetry doesn't fix is usually taken from those bands, and is only rough.", "Coordinates of k are in the reciprocal axes of the conventional cell.", "The remaining notes are on the crystal's structure and ground state.", "r²SCAN+rVV10 can give a metal moments that are too large, or that the real one lacks, and can choose the wrong order."], "caution": "The crystal's structure or ground state is in some doubt; see the notes after the results.", "structure": {"cell": {"a": 9.338, "c": 6.84}, "sites": [["Rb", "6c", 0.1405, 0.8595, 0], ["Rb", "6c", 0.4642, 0.5358, 0.3331], ["K", "2b", "1/3", "2/3", 0.7217], ["O", "2b", "1/3", "2/3", 0.0878], ["O", "6c", 0.1822, 0.8178, 0.5918]], "relaxed_in": "r²SCAN+rVV10", "starting_structure": "a calculated one from the Alexandria database"}, "values": {"band_gap_eV": 0.25, "gap_type": "indirect, but nearly direct", "valence_top_at": "near k = (0.33, 0, 0.25)", "conduction_bottom_at": "M", "least_direct_gap_eV": 0.26, "least_direct_gap_at": "near k = (0.28, 0.28, 0)", "sizes_of_the_largest_moments_within_atomic_spheres_μB": {"O": 0.48}}, "ground_state": {"method": "r²SCAN+rVV10", "program": "dft", "energy_above_hull_meV_per_atom": 39, "band_gap_eV": 0.0, "magnetic_order": "ferromagnetic", "kind_of_order_is_decided_in_this_method": false}, "notes_on_the_results": {"notes": ["Both edges belong to the minority spin.", "The remaining notes are on the crystal's structure and ground state.", "The magnetic order is undecided, since no other order was obtained on this structure.", "A distortion to a lower symmetry strains the crystal by up to 0.8% and shifts atoms by up to 0.09 Å, which is averaged out in the structure that is given.", "The ground state's Fermi level lies about 0.2 eV below a gap of about 2.0 eV, with 2 holes between them for every 22 atoms. The crystal's carriers and moments are those of holes in its anions' p bands. A functional without exact exchange spreads such holes too far, and so can a hybrid on the same symmetric structure. A real crystal would probably trap them, on single anions or in bonds between two, and not be a magnetic metal."]}, "run_times": {"this_property": ["HSE06 single point with band energies, 4 runs (22 atoms, 36 k-points, spin-polarised): from 1.8 min (bands at 7 k-points) to 5.1 min (bands at 14 k-points) on 32 vCPUs (Intel Xeon), summing to 13 min."]}}